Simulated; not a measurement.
{"formula": "Ni3Pd2In8", "space_group": "Cmmm", "property": "electric field gradients and quadrupole couplings", "method": {"name": "r²SCAN", "program": "our DFT code", "known_error": "In our tests on 74 crystals, 83 quadrupole couplings of various elements lay typically 10% from the measured ones, and within 25% four times in five, though small ones can be far off."}, "notes": ["The gradients are for atoms at rest. Vzz is the tensor's principal value of largest size. A coupling is the size of eQVzz/h, for the isotope's tabulated quadrupole moment Q (Stone, IAEA, INDC(NDS)-0833, 2021). A site's number counts its element's sites in the structure's order.", "Spin–orbit coupling is left out, which can move the gradients at and beside In. In our tests it moved some heavy elements' by next to nothing, and Bi's in Bi₂Se₃ by over half."], "caution": "Some of these results are doubtful; see the notes after them.", "values": {"sites": {"Ni1": {"Vzz_1e21_V_per_m2": 1.04, "asymmetry": 0.47, "isotope": "61Ni", "quadrupole_coupling_size_MHz": 4.06, "highest_NQR_line_MHz": 2.1}, "Ni2": {"Vzz_1e21_V_per_m2": null}, "Pd": {"Vzz_1e21_V_per_m2": null}, "In1": {"Vzz_1e21_V_per_m2": 5.46, "asymmetry": 0.93, "Vzz_axis": "along a", "isotope": "115In", "quadrupole_coupling_size_MHz": 102, "highest_NQR_line_MHz": 15.8}, "In2": {"Vzz_1e21_V_per_m2": -3.2, "asymmetry": 0.87, "Vzz_axis": "along a", "isotope": "115In", "quadrupole_coupling_size_MHz": 59.7, "highest_NQR_line_MHz": 9.31}, "In3": {"Vzz_1e21_V_per_m2": -6.52, "asymmetry": 0.75, "Vzz_axis": "along its bonds to Ni and Pd", "isotope": "115In", "quadrupole_coupling_size_MHz": 122, "highest_NQR_line_MHz": 19.3}}}, "structure": {"cell": {"a": 8.842, "b": 12.732, "c": 4.422}, "sites": [["Ni", "2a", 0, 0, 0], ["Ni", "4h", 0.2447, 0, 0.5], ["Pd", "4i", 0, 0.2497, 0], ["In", "4j", 0, 0.1238, 0.5], ["In", "4j", 0, 0.3817, 0.5], ["In", "8p", 0.2461, 0.3787, 0]], "relaxed_in": "r²SCAN", "starting_structure": "a calculated one from the Alexandria database"}, "ground_state": {"method": "r²SCAN", "program": "our DFT code", "energy_above_hull_meV_per_atom": 48, "magnetic_order": "none"}, "notes_on_the_results": {"notes": ["In 10²¹ V/m², Vzz comes out as −0.42 (asymmetry 0.74) at Ni2 and −0.12 (asymmetry 0.73) at Pd. That isn't given as a value, since it changes much with the k-points.", "By Löwdin's projections, In1's p orbital along the axis of Vzz holds 0.67 electrons, and the two across it 0.75 each on average; In2's p orbital along the axis of Vzz holds 0.72 electrons, and the two across it 0.67 each on average; In3's p orbital along the axis of Vzz holds 0.76 electrons, and the two across it 0.67 each on average. These counts move charge from anions to cations, so they compare only between sites with like neighbours, and to about 0.03 electron. In our tests an imbalance of under 0.2 electron followed the gradient poorly.", "The gradient at Ni1 is less sure than the known error says. In our repeats of gradients over 0.3 × 10²¹ V/m² that passed our other checks, our DFT code's and VASP's sizes differed by over a quarter at 17 of 48 sites of Ni and 12 of 44 of Ir, against 4% of all others.", "At Ni1, a coarser mesh of k-points may change the gradient by up to a quarter, or by 0.04 × 10²¹ V/m² where it is small.", "Where the asymmetry is near 1, Vzz's sign and axis say little."]}, "run_times": {"this_property": ["Our DFT code, r²SCAN single point with electric field gradients, 2 runs (13 atoms): 15 s (768 k-points) and 17 s (336 k-points) on 16 vCPUs.", "Our DFT code, r²SCAN single point (13 atoms, 336 k-points): 16 s on 16 vCPUs (AMD EPYC).", "Together these used 13 vCPU-minutes."]}}